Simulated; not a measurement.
{"formula": "GdYW2Si2C", "space_group": "Cm", "property": "Mössbauer parameters", "of": {"nucleus": "155Gd"}, "method": {"name": "r²SCAN", "program": "dft", "known_error": "In our tests its isomer shifts missed 17 measured ones by 0.02 mm/s on average, of a range of 0.7."}, "notes": ["The parameters are for atoms at rest. Velocities are for the γ ray of 86.5 keV. The coupling is eQVzz, for the ground level's tabulated quadrupole moment Q of +1270 mb (Stone, IAEA, INDC(NDS)-0833, 2021).", "The isomer shift is against a source in SmPd₃, from the density at the nucleus by a straight line that is fitted to the measured shifts of 17 sites. Thirteen of those sites are in closely related silicides, and none is in an oxide. In our tests on three metals, Vzz was 0.4 to 1.6 times the measured one.", "Spin–orbit coupling is left out, which can move the gradients at and beside Gd and W. In our tests it moved some heavy elements' by next to nothing, and Bi's in Bi₂Se₃ by over half.", "The gradients are those of the magnetic state, whose order, uneven filling of the orbitals or slight distortion can give a site a gradient or an asymmetry that the structure's symmetry forbids.", "The remaining notes are on the crystal's structure and ground state.", "r²SCAN can choose the wrong magnetic order in a metal."], "caution": "The crystal's structure or ground state is in some doubt; see the notes after the results.", "structure": {"cell": {"a": 11.053, "b": 3.855, "c": 7.144, "beta": 125.43}, "sites": [["Gd", "2a", 0, 0, 0], ["Y", "2a", 0.1511, 0, 0.5958], ["W", "2a", 0.3686, 0, 0.2164], ["W", "2a", 0.7834, 0, 0.3816], ["Si", "2a", 0.4431, 0, 0.6337], ["Si", "2a", 0.7082, 0, 0.963], ["C", "2a", 0.5764, 0, 0.3005]], "relaxed_in": "r²SCAN", "starting_structure": "a calculated one from the Open Quantum Materials Database"}, "values": {"sites": {"Gd": {"isomer_shift_mm_per_s": 0.5, "quadrupole_coupling_mm_per_s": 1.92, "Vzz_1e21_V_per_m2": 4.37, "asymmetry": 0.2, "Vzz_axis": "at 68° to its shortest bond (to C)"}}}, "ground_state": {"method": "r²SCAN", "program": "dft", "energy_above_hull_meV_per_atom": 0, "magnetic_order": "antiferromagnetic", "kind_of_order_is_decided_in_this_method": false}, "notes_on_the_results": {"notes": ["No hyperfine field is given, since in our tests at Eu and Gd its contact part was 3 to 8 times the whole measured field.", "The remaining notes are on the crystal's structure and ground state.", "The magnetic order is undecided, since the lowest states are too close to rank with confidence."]}, "run_times": {"this_property": ["r²SCAN single point with electric field gradients, 2 runs (14 atoms, spin-polarised): 2.4 min (360 k-points) and 3.6 min (756 k-points) on 16 vCPUs (Intel Xeon)."]}}